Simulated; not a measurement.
{"formula": "Na4MnNp3N8", "space_group": "P-1", "property": "effective masses", "method": {"name": "r²SCAN without spin–orbit coupling or phonons, as the bare bands' conductivity masses, averaged over each edge's carriers at 300 K", "program": "The DFT code and BoltzTraP2 26.3.1", "known_error": "We have no test on magnets or on f bands, whose masses depend strongly on the functional."}, "notes": ["A carrier's mass is the harmonic mean over directions.", "The distance to the next band is the least at one k-point, among the states within 0.1 eV of the edge.", "A density-of-states mass is that of one band with both spins which would hold as many carriers.", "The moments are held in their order, which a real crystal may have lost at 300 K. Another order, even of nearly the same energy, can halve or double a heavy mass.", "The calculated cell is nearly 4 copies of a smaller one. That folds the bands, so the next band can be the same one, brought from another wavevector.", "In reality an actinide's 5f bands are much changed by spin–orbit coupling and by correlation, which are left out, so the figures for any edge that is made of them are only a rough guide.", "The remaining notes are on the crystal's structure and ground state.", "One of its competing phases is an azide, and r²SCAN makes azides too stable beside N₂. So an azide can seem stable though the real one would release energy by giving off N₂.", "A partly filled 5f shell has several states in r²SCAN, and a calculation can end in one that is up to 0.1 eV per atom above the lowest, with another gap and another ranking of the magnetic orders. An order of the 5f electrons can distort a crystal far more here than it really does: in our tests it strained a cubic one by 3.5%.", "The ground state's moments on neptunium are the spins alone, without the orbital moments that spin–orbit coupling brings. The real moments on neptunium, and their order, may be quite different, or they may vanish.", "r²SCAN puts the filled 5f levels of neptunium too high and the empty ones too low, so the real gap may be much wider than r²SCAN's.", "The ground state's two gaps alone don't show whether spin–orbit coupling has inverted the bands.", "With spin–orbit coupling a gap in r²SCAN is usually too narrow, unless the bands are inverted, so it needn't be nearer the real one than the gap without.", "r²SCAN can choose the wrong magnetic order, or give one to a crystal that really has none."], "caution": "Some of these results are doubtful; see the notes after them.", "values": {"electron_mass_mₑ": 0.97, "electron_masses_by_direction_mₑ": {"at 5° from [101]": 0.34, "at 3° from [10−1]": 11, "at 3° from the normal to the ac plane": 30}, "electron_density_of_states_mass_mₑ": 2.2, "effective_density_of_conduction_states_at_300_K_per_cm3": 8.2e+19, "distance_to_the_next_conduction_band_of_its_spin_eV": 0.11, "distance_to_the_conduction_bottom_of_the_other_spin_eV": 0.18, "hole_mass_mₑ": 1.2, "hole_masses_by_direction_mₑ": {"at 2° from [101]": 0.42, "at 15° from [11−1]": 7.7, "at 17° from [011]": 17}, "hole_density_of_states_mass_mₑ": 1.8, "effective_density_of_valence_states_at_300_K_per_cm3": 6.1e+19, "distance_to_the_next_valence_band_of_its_spin_eV": 0.53, "distance_to_the_valence_top_of_the_other_spin_eV": 0.79}, "structure": {"cell": {"a": 6.526, "b": 6.702, "c": 6.79, "alpha": 117.63, "beta": 116.72, "gamma": 93.06}, "sites": [["Na", "1a", 0, 0, 0], ["Na", "1b", 0, 0, 0.5], ["Na", "1d", 0.5, 0, 0], ["Na", "1f", 0.5, 0, 0.5], ["Mn", "1c", 0, 0.5, 0], ["Np", "1e", 0.5, 0.5, 0], ["Np", "1g", 0, 0.5, 0.5], ["Np", "1h", 0.5, 0.5, 0.5], ["N", "2i", 0.2126, 0.6729, 0.9447], ["N", "2i", 0.2466, 0.7117, 0.5216], ["N", "2i", 0.2679, 0.3236, 0.0437], ["N", "2i", 0.2882, 0.3038, 0.5242]], "relaxed_in": "r²SCAN", "starting_structure": "a calculated one from the Alexandria database"}, "ground_state": {"method": "r²SCAN", "program": "dft", "energy_above_hull_meV_per_atom": 40, "magnetic_order": "ferrimagnetic"}, "notes_on_the_results": {"notes": ["The gap of these bands, 0.30 eV, is well under HSE06's, 1.53, so their edges may be other states than the real ones, or have other shapes.", "The real crystal may be a metal, without these band edges.", "The remaining notes are on the crystal's structure and ground state.", "The crystal's relaxation began in space group C2/m with 16 atoms in the primitive cell, and didn't keep that symmetry."]}, "run_times": {"this_property": ["r²SCAN single point with band energies, 5 runs (16 atoms, 240 k-points, spin-polarised): from 2.6 min (bands at 128 k-points) to 5.3 min (bands at 320 k-points) on 16 vCPUs (Intel Xeon), summing to 19 min.", "BoltzTraP2, band interpolation and Boltzmann transport (16 atoms, 7 bands, 669 irreducible k-points): 11 s on 4 vCPUs (AMD EPYC).", "Together these used 5.2 vCPU-hours."]}}